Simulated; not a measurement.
{"formula": "NiSe2", "space_group": "Pa-3", "property": "relaxed structure and ground state", "method": {"name": "vdW-DF3-opt2", "program": "VASP 6.6.1", "in_general": "The crystal is relaxed with density functional theory in VASP, a plane-wave PAW code, using vdW-DF3-opt2, a nonlocal van der Waals functional, with spin. DFT starts from a learned potential's guess (PET-MAD or PET-OMat) where that lies near the starting structure, and from the starting structure too where the guess goes far. A few collinear magnetic orders are tried wherever a moment survives, and the relaxation keeps the starting symmetry unless such an order lowers it. All this is at 0 K, for perfectly ordered crystals, without zero-point energy, spin–orbit coupling or a Hubbard U. VASP gives the energies, forces and stresses, and our own optimiser moves the atoms and the cell, with the stress corrected for the finite cutoff."}, "structure": {"cell": {"a": 5.898}, "sites": [["Ni", "4a", 0, 0, 0], ["Se", "8c", 0.3738, 0.3738, 0.3738]], "relaxed_in": "vdW-DF3-opt2", "starting_structure": "a measured one from the Crystallography Open Database", "before_relaxation": {"space_group": "Pa-3", "cell": {"a": 5.961}, "sites": [["Ni", "4a", 0, 0, 0], ["Se", "8c", 0.38, 0.38, 0.38]]}}, "values": {"volume_Å3_per_atom": 17.1, "density_g_per_cm3": 7.01, "formation_energy_eV_per_atom": -0.286, "band_gap_eV": 0.0, "magnetic_order": "none"}, "measured": ["Measured at an unlisted temperature: a = 5.961 Å (Adachi et al., Journal of the Physical Society of Japan 26, 631, 1969; COD 1537617). The relaxed volume is 3.1% smaller. In the measured cell, the relaxed fractional coordinates put every atom within 0.07 Å of its measured place. One Se atom's nearest Se in the measured crystal lies at 2.48 Å, and in the relaxed one those two lie 2.58 Å apart. Either the calculation or the measurement may be at fault, since published coordinates are often much less sure than the cell."], "notes_on_the_results": {"notes": ["Relaxed NiSe₂: space group Pa-3, 12 atoms in the primitive cell, 17.10 Å³ per atom, 7.01 g/cm³", "Neighbours: Ni has 6 Se at 2.44 Å [NiSe₆ octahedron, angles 85 to 95°]. Se has 3 Ni at 2.44 Å and 1 Se at 2.58 Å.", "Formation energy: −0.286 eV per atom, from ferromagnetic fcc Ni (space group Fm-3m) and trigonal Se (space group P3_121).", "Magnetism: no moments. No lower state came from starting with parallel or opposed spins.", "Band gap (vdW-DF3-opt2): none, so it is a metal. The density of states at the Fermi level, averaged over about 0.1 eV, is 0.52 per eV per atom."]}, "run_times": {"this_calculation": ["VASP, vdW-DF3-opt2 single point, 8 runs (12 atoms): from 41 s (3×3×3 k-mesh, spin-polarised, light settings) to 1.9 min (108 k-points, spin-polarised, light settings) on 16 vCPUs, summing to 9.9 min.", "VASP, vdW-DF3-opt2 single point, 3 runs (24 atoms, spin-polarised, light settings): from 4.5 min (4×4×4 k-mesh) to 7.7 min (64 k-points) on 32 vCPUs, summing to 19 min.", "The learned potential PET-OMat, finite-difference Hessian to precondition DFT's relaxation (12 atoms): 10 s on 4 vCPUs (AMD EPYC).", "VASP, vdW-DF3-opt2 relaxation (12 atoms, 5×5×5 k-mesh, 5 steps): 3.0 min on 16 vCPUs (AMD EPYC).", "VASP, vdW-DF3-opt2 single point with band energies (12 atoms, 250 k-points, bands at 65 k-points): 2.8 min on 16 vCPUs (AMD EPYC).", "Together these used 14 vCPU-hours."]}}